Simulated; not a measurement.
{"formula": "TlMn2OsO8", "space_group": "Cmmm", "property": "magnetic ground state among collinear orders", "method": {"name": "r²SCAN+U (U = 1.7 eV on Mn)", "program": "dft", "known_error": "On oxides and halides with a U in our tests, it told rightly whether a magnet has a net moment or is an antiferromagnet in 158 of 184, missed measured ordered moments by 0.3 μB on average, and gave an order to 10 of 11 that really have none. Its competing phases and elements may have used any of our builds. Put on one zero, their energies agreed within 0.13 meV per atom in nine of ten, but about one magnetic run in fifty ended in another state."}, "notes": ["The moments are spins alone, and a site's is that within a sphere whose radius is about 0.4 of its atom's shortest bond. That holds only a third to three quarters of a 4d or 5d ion's spin.", "A label such as O1 counts that element's sites, in the structure's order.", "The values with spin–orbit coupling rest on a further run, with no atom moved and the spins started along c. All the others leave it out.", "The magnetic orders were compared without spin–orbit coupling, which is strong on Os, and can change which is lowest."], "caution": "Some of these results are doubtful; see the notes after them.", "structure": {"cell": {"a": 6.433, "b": 6.412, "c": 6.464}, "sites": [["Tl", "2a", 0, 0, 0], ["Mn", "4l", 0, 0.5, 0.2555], ["Os", "2d", 0, 0, 0.5], ["O", "4g", 0.3249, 0, 0], ["O", "4h", 0.2943, 0, 0.5], ["O", "8n", 0, 0.2052, 0.2863]], "relaxed_in": "r²SCAN+U (U = 1.7 eV on Mn)", "starting_structure": "a calculated one from the Alexandria database"}, "values": {"magnetic_order": "antiferromagnetic", "kind_of_order_is_decided_in_this_method": true, "net_moment_μB_per_formula_unit": 0.0, "site_moments_μB": {"Mn": [3.17, -3.17], "Os": [0.47, -0.47], "O1": [0.06, -0.06], "O2": [0.11, -0.11], "O3": [0.11, -0.11]}, "with_spin_orbit": {"sizes_of_spin_moments_μB": {"Mn": 3.17, "Os": 0.4}}, "without_it_on_the_same_k_points": {"sizes_of_spin_moments_μB": {"Mn": 3.17, "Os": 0.43}}, "list_of_orders": [{"order": "the ground state's order (spins opposed in none of the Mn–Mn pairs at 3.17 Å, none at 3.34 Å, half of the Mn–Os pairs at 3.59 Å and all of the Mn–Mn pairs at 4.55 Å)", "energy_meV_per_magnetic_atom": -75}, {"order": "spins opposed in none of the Mn–Mn pairs at 3.17 Å, all at 3.34 Å, half of the Mn–Os pairs at 3.59 Å and all of the Mn–Mn pairs at 4.55 Å", "energy_meV_per_magnetic_atom": -31}, {"order": "spins opposed in all of the Mn–Mn pairs at 3.17 Å, none at 3.34 Å and half at 4.55 Å (no moment on Os)", "energy_meV_per_magnetic_atom": -24}, {"order": "parallel spins (0.6 μB on Os)", "energy_meV_per_magnetic_atom": 0}]}, "ground_state": {"method": "r²SCAN+U", "program": "dft", "energy_above_hull_meV_per_atom": 121}, "notes_on_the_results": {"notes": ["By their coarse meshes of k-points, the list's energies can be several meV off.", "Spins are parallel out to 3.30 Å, and opposed in half of the Mn–Os pairs at 3.58 Å and in all of the Mn–Mn pairs at 4.54 Å. The spins form alternating (010) layers, 3.2 Å apart.", "This is the lowest state found from 19 collinear starts. The list's distances and energies, per Mn or Os atom, are from rougher runs with fewer k-points, on the structure relaxed from parallel spins. With the two compared states relaxed and with the full k-points, this state lies 79 meV per Mn or Os atom below parallel spins. The list leaves out further states, from −23 up.", "The electrons with a U may settle in several states, and this is the lowest that a search found in this cell.", "The crystal comes out as a metal with its U, which suits insulators: a U favours moments, and an order of charges or orbitals that would open a gap can be missed."]}}